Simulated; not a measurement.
{"formula": "Sr2Pb(OH)8", "space_group": "P2_1/c", "property": "refractive index and optical absorption", "method": {"name": "r²SCAN by independent particles, moved to HSE06's gap, without excitons, local fields, phonons or spin–orbit coupling", "program": "dft", "known_error": "In our tests on 54 crystals with direct gaps over 1.2 eV, it missed the refractive index measured below the gap by 3% on average, while Abbe numbers were about a quarter too high, and absorption near the edge was often only half the measured."}, "notes": ["If p, d or f levels of Pb form a band edge, spin–orbit coupling mixes them, which can brighten a weak or forbidden transition, though not one that parity forbids, and can shrink the spread between polarisations.", "The remaining notes are on the crystal's structure and ground state.", "The gap in r²SCAN is typically 20 to 30% too narrow, by our tests."], "values": {"refractive_index_at_long_wavelengths": 1.71, "electronic_permittivity": 2.93, "refractive_index_at_589_nm": 1.74, "refractive_index_at_589_nm_by_polarisation": {"along b": 1.73, "at 10° from a": 1.74, "at 33° from c": 1.75}, "birefringence_at_long_wavelengths": 0.019, "birefringence_at_589_nm": 0.02, "abbe_number": 36, "onset_of_direct_absorption_at_1_per_μm_eV": 4.33, "onset_above_band_gap_eV": 0.12, "onset_of_direct_absorption_at_10_per_μm_eV": 4.98, "direct_absorption_at_589_nm_per_μm": 0, "efficiency_of_an_ideal_solar_cell_0.5_μm_thick_by_direct_absorption_percent": 0.0}, "structure": {"cell": {"a": 6.054, "b": 11.172, "c": 6.165, "beta": 112.5}, "sites": [["Sr", "4e", 0.2785, 0.1303, 0.6039], ["Pb", "2a", 0, 0, 0], ["O", "4e", 0.024, 0.1791, 0.8635], ["O", "4e", 0.1199, 0.5617, 0.2319], ["O", "4e", 0.3652, 0.0297, 0.2487], ["O", "4e", 0.4407, 0.7245, 0.4699], ["H", "4e", 0.1361, 0.7046, 0.7388], ["H", "4e", 0.2396, 0.6242, 0.3181], ["H", "4e", 0.3601, 0.7427, 0.0647], ["H", "4e", 0.4295, 0.0871, 0.17]], "relaxed_in": "r²SCAN", "starting_structure": "a guess, made by putting other elements into another crystal's structure, and relaxing or resizing it with learned potentials"}, "ground_state": {"method": "r²SCAN", "program": "dft", "energy_above_hull_meV_per_atom": 0, "magnetic_order": "none"}, "notes_on_the_results": {"notes": ["Every transition is moved up by 1.10 eV, which makes the least direct gap 4.21 eV, as in HSE06. That is also its band gap.", "The transition across r²SCAN's least direct gap, at Γ, is weak: its Kane energy 2|p|²/m is 0.46 eV, as a mean over polarisations. That is summed over the 2 transitions within about 0.03 eV of the lowest. The first transition at that point whose mean Kane energy is 1 eV or more lies 0.73 eV higher.", "Some polarisation reaches 1 per μm at 4.26 eV, and at 4.85 eV all of them do, a spread of 0.60 eV. The first polarisation lies at 38° from a and the last at 13° from c, 88° apart.", "Up to 11 eV, the mean ε₂, smoothed by 0.1 eV, has peaks of 1.4 at 5.8 eV, 2.0 at 7.2 eV and 2.6 at 10.1 eV.", "The onsets share the error of HSE06's gap. In our tests on crystals other than halides to which it gave 4 to 6 eV, HSE06 missed 14 measured band gaps by 0.4 eV on average, nearly always too narrow, and 28 edges of absorption by as much, either way."]}, "run_times": {"this_property": ["HSE06 single point with band energies (38 atoms, 18 k-points, bands at 6 k-points): 28 s on 16 vCPUs (Intel Xeon).", "r²SCAN single point with independent-particle optics (38 atoms, 48 k-points, 203 bands, k·p interpolation between the k-points): 54 s on 16 vCPUs (Intel Xeon).", "r²SCAN single point with independent-particle optics (38 atoms, 48 k-points, 1 k-point for the optics, 74 empty bands): 30 s on 16 vCPUs (Intel Xeon).", "Together these used 30 vCPU-minutes."]}}